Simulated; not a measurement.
{"formula": "Fe16SiC4", "space_group": "C2/m", "property": "orbital make-up of the electronic states", "method": {"name": "r²SCAN, with Löwdin's projections of the states", "program": "our DFT code", "known_error": "In our tests on 61 crystals, our DFT code and VASP agreed within 0.05 eV on a centre and 1 point on a share nine times in ten, but another choice of orbitals often changes a share by 10 to 60% of itself, and typically moves a centre by 0.1 eV, or by 0.3 for an early metal's d and 0.7 for a metal's p."}, "notes": ["Our DFT code projects the states on free atoms' orbitals, made orthogonal by Löwdin's method, and our own script averages over energy, so counts and shares are approximate.", "A shell's centre is the mean energy of the middle 80% of its filled states, over all its element's atoms, and its marks are the means around their 10% and 90% points. Its count includes its share of the bonds, so a formally empty shell has one too.", "Energies are from the Fermi level, and states are counted down to −12 eV, or −17 for Si 3p and C 2p. A shell may have gaps between its marks, so its centre is a mean and needn't be a level. Weight in a distant band can pull a mark far out, and the centre too.", "Densities of states are of both spins, and are converged to about 5%, except beside narrow peaks and in dips. Those at the Fermi level are averaged over about 0.1 eV, so beside a steep edge they take in its tail.", "The rest of the states lies in shells that aren't named, such as most elements' outer s, or in no orbital, as between the atoms. Most metals' empty p shells aren't projected on, so their neighbours' counts and shares take in part of that weight.", "The remaining notes are on the crystal's structure and ground state.", "r²SCAN puts the magnetic metals Cr, Fe and Co too low in energy beside many of their compounds, so one that has been made can seem unstable, most of all where that element is among its competing phases.", "r²SCAN can give a metal moments that are too large, or that the real one lacks, and can choose the wrong order."], "structure": {"cell": {"a": 9.818, "b": 7.859, "c": 6.321, "beta": 117.91}, "sites": [["Fe", "4g", 0, 0.3299, 0], ["Fe", "4i", 0.1102, 0, 0.213], ["Fe", "4i", 0.292, 0, 0.6952], ["Fe", "4i", 0.3866, 0, 0.2539], ["Fe", "8j", 0.1151, 0.2622, 0.4603], ["Fe", "8j", 0.1508, 0.1576, 0.8715], ["Si", "2c", 0, 0, 0.5], ["C", "8j", 0.2074, 0.2257, 0.2194]], "relaxed_in": "r²SCAN", "starting_structure": "a guess, made by putting other elements into another crystal's structure, and relaxing or resizing it with learned potentials"}, "values": {"filled_shells": {"Fe 3d": {"electrons_per_atom": 6.7, "centre_eV": -2.97, "lower_mark_eV": -5.4, "upper_mark_eV": -1.1}, "Si 3p": {"electrons_per_atom": 3.3, "centre_eV": -5.04, "lower_mark_eV": -7.4, "upper_mark_eV": -1.7}, "C 2p": {"electrons_per_atom": 3.6, "centre_eV": -5.62, "lower_mark_eV": -7.4, "upper_mark_eV": -2.1}}, "states_at_the_fermi_level_per_eV_per_atom": 0.51, "mean_states_per_eV_per_atom_in_ranges_from_the_fermi_level": {"−1.5 to 0 eV": 0.62, "−0.3 to 0 eV": 0.47, "0 to 0.3 eV": 0.59, "0 to 1.5 eV": 0.75}, "shares_at_the_fermi_level_percent": {"Fe 3d": 79, "C 2p": 9, "Si 3p": 2, "the rest": 9}, "states_at_the_fermi_level_per_eV_per_atom_of_its_element": {"Fe 3d": 0.53, "Si 3p": 0.26, "C 2p": 0.24}}, "ground_state": {"method": "r²SCAN", "program": "our DFT code", "energy_above_hull_meV_per_atom": 103, "magnetic_order": "ferromagnetic"}, "notes_on_the_results": {"notes": ["Within 1.5 eV of the Fermi level the density of states, per eV and atom and averaged over about 0.1 eV, is highest (1.08) at the upper end of that range. Within 1.5 eV of the Fermi level it is lowest (0.45) at −0.15 eV."]}, "run_times": {"this_property": ["Our DFT code, r²SCAN single point with density of states (21 atoms, 252 k-points, 1,452-point k-mesh for the density of states, spin-polarised): 7.5 min on 16 vCPUs (Intel Xeon)."]}}